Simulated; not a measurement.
{"formula": "Sr3Sb5", "space_group": "P-1", "property": "electric field gradients and quadrupole couplings", "method": {"name": "r²SCAN+rVV10", "program": "dft", "known_error": "In our tests on 74 crystals, 83 quadrupole couplings of various elements lay typically 10% from the measured ones, and within 25% four times in five, though small ones can be far off."}, "notes": ["The gradients are for atoms at rest. Vzz is the tensor's principal value of largest size. A coupling is the size of eQVzz/h, for the isotope's tabulated quadrupole moment Q (Stone, IAEA, INDC(NDS)-0833, 2021). A site's number counts its element's sites in the structure's order.", "Spin–orbit coupling is left out, which can move the gradients at and beside Sb. In our tests it moved some heavy elements' by next to nothing, and Bi's in Bi₂Se₃ by over half."], "caution": "Some of these results are doubtful; see the notes after them.", "structure": {"cell": {"a": 6.745, "b": 9.169, "c": 9.228, "alpha": 86.59, "beta": 69.65, "gamma": 81.59}, "sites": [["Sr", "1a", 0, 0, 0], ["Sr", "1f", 0.5, 0, 0.5], ["Sr", "2i", 0.0089, 0.6827, 0.6376], ["Sr", "2i", 0.4751, 0.679, 0.1759], ["Sb", "2i", 0.0509, 0.9234, 0.3455], ["Sb", "2i", 0.0628, 0.3317, 0.7638], ["Sb", "2i", 0.2464, 0.6537, 0.9025], ["Sb", "2i", 0.4384, 0.373, 0.4367], ["Sb", "2i", 0.4613, 0.1124, 0.1488]], "relaxed_in": "r²SCAN+rVV10", "starting_structure": "a calculated one from the Alexandria database"}, "values": {"sites": {"Sr1": {"Vzz_1e21_V_per_m2": 3.64, "asymmetry": 0.55, "isotope": "87Sr", "quadrupole_coupling_size_MHz": 26.8, "highest_NQR_line_MHz": 4.36}, "Sr2": {"Vzz_1e21_V_per_m2": -3.32, "asymmetry": 0.77, "isotope": "87Sr", "quadrupole_coupling_size_MHz": 24.5, "highest_NQR_line_MHz": 3.88}, "Sr3": {"Vzz_1e21_V_per_m2": -2.77, "asymmetry": 0.86, "isotope": "87Sr", "quadrupole_coupling_size_MHz": 20.5, "highest_NQR_line_MHz": 3.2}, "Sr4": {"Vzz_1e21_V_per_m2": -3.05, "asymmetry": 0.52, "isotope": "87Sr", "quadrupole_coupling_size_MHz": 22.5, "highest_NQR_line_MHz": 3.67}, "Sb1": {"Vzz_1e21_V_per_m2": 40.6, "asymmetry": 0.61, "Vzz_axis": "towards a neighbouring Sb", "isotope": "121Sb", "quadrupole_coupling_size_MHz": 534, "highest_NQR_line_MHz": 151}, "Sb2": {"Vzz_1e21_V_per_m2": -36.6, "asymmetry": 0.77, "Vzz_axis": "at 89° to its shortest bond (to Sb)", "isotope": "121Sb", "quadrupole_coupling_size_MHz": 481, "highest_NQR_line_MHz": 132}, "Sb3": {"Vzz_1e21_V_per_m2": -41.7, "asymmetry": 0.57, "Vzz_axis": "at 89° to its shortest bond (to Sb)", "isotope": "121Sb", "quadrupole_coupling_size_MHz": 548, "highest_NQR_line_MHz": 156}, "Sb4": {"Vzz_1e21_V_per_m2": -37.0, "asymmetry": 0.58, "Vzz_axis": "at 90° to its shortest bond (to Sb)", "isotope": "121Sb", "quadrupole_coupling_size_MHz": 485, "highest_NQR_line_MHz": 138}, "Sb5": {"Vzz_1e21_V_per_m2": -46.4, "asymmetry": 0.88, "Vzz_axis": "at 90° to its shortest bond (to Sb)", "isotope": "121Sb", "quadrupole_coupling_size_MHz": 609, "highest_NQR_line_MHz": 164}}}, "ground_state": {"method": "r²SCAN+rVV10", "program": "dft", "energy_above_hull_meV_per_atom": 76, "magnetic_order": "none"}, "notes_on_the_results": {"notes": ["By Löwdin's projections, Sb1's p orbital along the axis of Vzz holds 0.90 electrons, and the two across it 1.34 each on average; Sb3's p orbital along the axis of Vzz holds 1.46 electrons, and the two across it 1.01 each on average; Sb5's p orbital along the axis of Vzz holds 1.49 electrons, and the two across it 1.00 each on average. These counts move charge from anions to cations, so they compare only between sites with like neighbours, and to about 0.03 electron. In our tests such counts followed large changes of a gradient, but not always those of about 10%.", "At Sr1, Sr2, Sr3 and Sr4, a coarser mesh of k-points may change the gradient by up to a quarter, or by 0.04 × 10²¹ V/m² where it is small.", "Where the asymmetry is near 1, Vzz's sign and axis say little."]}, "run_times": {"this_property": ["r²SCAN+rVV10 single point with electric field gradients, 2 runs (16 atoms): 32 s (210 k-points) and 63 s (420 k-points) on 16 vCPUs (AMD EPYC).", "r²SCAN+rVV10 single point (16 atoms, 210 k-points): 57 s on 16 vCPUs (AMD EPYC).", "Together these used 41 vCPU-minutes."]}}